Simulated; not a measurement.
{"material": "Ni₅Ga₃ on 3C-SiC(110)", "family": "contacts to silicon carbide", "design": {"semiconductor": "3C-SiC", "face": "(110)", "contact": "Ni5Ga3"}, "name": "Ni₅Ga₃ on 3C-SiC(110)", "semiconductor": "3C-SiC", "semiconductor_face": "(110)", "contact": "Ni5Ga3", "contact_structure": "relaxed from COD 1523251", "contact_space_group": "Cmmm", "spin": "none, so any magnetic order is left out", "terminating_element": null, "segregated_element": null, "method": "Periodic cells of alternating semiconductor and contact, each with two interfaces and its own orientation of the contact, which takes the strain. The learned potential PET-MAD chose each cell's endings and arrangement. Our DFT code then relaxed all but the semiconductor's middle in r²SCAN (PAW, 480 eV). A barrier joins r²SCAN's Fermi level to the bulk's HSE06 band edges through the electrostatic potential in that middle, with spin–orbit coupling in the valence edge. It and the interface energy are means of the cell's two interfaces. The interface energy is against the bulk semiconductor and the strained contact, whose strain energy is the learned potential's, at the chemical potentials given, which are in the middle of any range that is left free, and against the pure element for any added atoms. That with no reservoir has each cell at the potentials that favour it least, of those that the two crystals allow. A relaxation has settled once its forces are under 0.12 eV/Å and the next step promises under 0.03 eV, or once they are under 0.35 eV/Å and two steps have gained under 0.03 eV.", "check_against_measurements": {"summary": "This method failed its comparison with measurements on such contacts. Against 8 published barriers of cleanly laid or reacted contacts on bare 6H-SiC, it was 0.39 eV off (root mean square), and 0.18 eV too high on average. Seven more, on oxygen-covered 3C-SiC, were 0.71 eV too low. Over all 15, the difference between two contacts was 0.51 eV off, which is worse than the 0.41 eV of predicting none, and had the right sign in only 12 of 23 pairs that differ by 0.2 eV or more. Most compounds, and interface energies, are unchecked. The calculated gaps are 0.11 to 0.14 eV under the measured ones in Hara's thesis (Kyoto University). So these values are this method's, and aren't known to be a real contact's.", "properties": {}}, "notes": ["with one cell, the barrier is that of the arrangement found, and another search could give a different one", "every interface is clean and at 0 K; the search lets the outer 3 to 4 Å of each crystal mix, which for a reactive metal can take up most or all of the contact, as that may be only 11 Å thick", "the search is short and can miss the lowest arrangement, and the barriers have no image lowering or band bending", "the k-mesh is shifted to leave out the zone's centre, so states at a band's very edge aren't sampled; a negative barrier means that the Fermi level lies in the band, and its size is rough", "VASP supplied the band edges' small steps from the k-mesh to the true extrema, and the spin–orbit shift"], "electron_barrier_eV": 0.65, "hole_barrier_eV": 1.57, "hse06_band_gap_eV": 2.22, "interface_energy_J_per_m2": 2.08, "interface_energy_with_no_reservoir_J_per_m2": 2.7, "values_are": "means over the cells", "cells_without_a_result": 0, "barrier_standard_error_eV": 0.27, "barrier_standard_error_is": "from the 0.27 eV by which such a contact's cells usually scatter", "chemical_potentials_against_the_elements_eV": {"Si": -0.36, "C": -0.36, "Ni": -0.29, "Ga": -0.48}, "cells": [{"contact_face": "(110)", "contact_strains_percent": [0.5, -3.9], "area_angstrom2": 53.6, "formula": "C51Ga27Ni52Si57", "electron_barrier_eV": 0.65, "hole_barrier_eV": 1.57, "interface_energy_J_per_m2": 2.08, "k_mesh": [4, 4, 1], "largest_force_eV_per_angstrom": 0.043, "relaxation_settled": true, "thickest_mixed_layer_angstrom": 0.1, "contact_atoms": 79, "contact_atoms_over_3.6_angstrom_from_the_semiconductors": 56, "structure_from_the_learned_potential": {"lattice_angstrom": [[6.157, 0.0, 0.0], [0.0, 8.707, 0.0], [1.097, -0.355, 38.247]], "species": ["Ga", "Ni", "Ga", "Ga", "Ni", "Ni", "Ni", "Ni", "Ga", "Ni", "Ga", "Ga", "Ni", "Ni", "Ni", "Ni", "Ni", "Ni", "Si", "Ni", "Si", "Si", "Si", "C", "Si", "Si", "C", "C", "Si", "C", "Si", "C", "Si", "Si", "C", "C", "Si", "Si", "C", "Si", "C", "C", "Si", "C", "C", "Si", "C", "Si", "Si", "Si", "C", "Si", "C", "Si", "C", "Si", "C", "Si", "C", "Si", "C", "Si", "C", "Si", "C", "Si", "C", "Si", "C", "Si", "C", "Si", "C", "Si", "C", "Si", "C", "Si", "C", "Si", "C", "Si", "C", "Si", "C", "Si", "C", "Si", "C", "Si", "C", "Si", "C", "Si", "C", "Si", "C", "Si", "C", "Si", "C", "Si", "C", "Si", "C", "Si", "C", "Si", "C", "Si", "C", "Si", "C", "Si", "Si", "C", "C", "C", "Si", "Si", "C", "Si", "C", "C", "Si", "Si", "Si", "Ni", "Ni", "Ni", "Ni", "Ni", "Ni", "Ga", "Ga", "Ga", "Ni", "Ni", "Ni", "Ni", "Ga", "Ga", "Ni", "Ga", "Ni", "Ni", "Ni", "Ni", "Ga", "Ga", "Ga", "Ni", "Ni", "Ni", "Ni", "Ni", "Ni", "Ga", "Ga", "Ga", "Ni", "Ni", "Ni", "Ga", "Ga", "Ga", "Ni", "Ni", "Ni", "Ni", "Ni", "Ni", "Ga", "Ga", "Ga", "Ni", "Ni", "Ni", "Ni", "Ni", "Ni", "Ga", "Ga", "Ga", "Ni", "Ni", "Ni"], "cartesian_positions_angstrom": [[3.276, 1.841, -15.771], [5.413, 3.381, -15.707], [5.42, 7.646, -15.682], [1.337, 4.789, -15.645], [3.438, 6.127, -15.644], [1.219, 0.425, -15.625], [3.287, 3.834, -14.514], [5.108, 1.113, -14.503], [3.048, 8.183, -14.44], [1.116, 6.804, -14.365], [0.954, 2.441, -14.337], [5.307, 5.197, -13.99], [5.098, 7.604, -13.313], [2.952, 1.624, -13.237], [1.31, 4.554, -13.159], [3.205, 5.92, -13.14], [0.715, 0.352, -12.93], [5.74, 3.18, -12.302], [3.406, 3.655, -12.208], [2.953, 8.122, -12.081], [4.727, 1.219, -11.926], [1.464, 6.424, -11.665], [1.434, 2.015, -11.599], [0.019, 7.619, -11.542], [4.475, 6.653, -11.406], [6.121, 4.328, -10.155], [1.511, 5.435, -10.032], [4.655, 1.008, -10.011], [3.067, 4.398, -9.993], [4.609, 5.484, -9.97], [0.04, 8.663, -9.963], [1.537, 1.107, -9.94], [3.078, 0.009, -9.949], [4.629, 2.178, -8.534], [6.146, 3.283, -8.534], [3.087, 3.266, -8.492], [1.53, 6.505, -8.47], [1.533, 2.207, -8.453], [3.065, 7.599, -8.444], [4.625, 6.54, -8.425], [0.014, 7.602, -8.431], [4.619, 1.096, -6.96], [6.152, 4.35, -6.952], [1.54, 5.425, -6.932], [1.537, 1.105, -6.921], [3.085, 4.349, -6.928], [4.619, 5.438, -6.914], [3.074, 0.009, -6.923], [0.004, 0.008, -6.918], [4.619, 6.532, -5.38], [3.08, 3.264, -5.39], [4.618, 2.175, -5.399], [3.078, 7.621, -5.389], [1.539, 6.527, -5.391], [6.155, 3.266, -5.401], [1.539, 2.182, -5.382], [6.158, 7.62, -5.386], [0.0, 0.0, -3.848], [4.618, 5.442, -3.848], [0.0, 4.354, -3.848], [4.618, 1.088, -3.848], [3.079, 0.0, -3.848], [1.539, 5.442, -3.848], [3.079, 4.354, -3.848], [1.539, 1.088, -3.848], [1.539, 2.177, -2.309], [0.0, 7.619, -2.309], [1.539, 6.531, -2.309], [0.0, 3.265, -2.309], [4.618, 2.177, -2.309], [3.079, 7.619, -2.309], [4.618, 6.531, -2.309], [3.079, 3.265, -2.309], [3.079, 4.354, -0.77], [1.539, 1.088, -0.77], [3.079, 0.0, -0.77], [1.539, 5.442, -0.77], [6.157, 4.354, -0.77], [4.618, 1.088, -0.77], [6.157, 0.0, -0.77], [4.618, 5.442, -0.77], [4.618, 6.531, 0.77], [3.079, 3.265, 0.77], [4.618, 2.177, 0.77], [3.079, 7.619, 0.77], [1.539, 6.531, 0.77], [0.0, 3.265, 0.77], [1.539, 2.177, 0.77], [0.0, 7.619, 0.77], [0.0, 0.0, 2.309], [4.618, 5.442, 2.309], [0.0, 4.354, 2.309], [4.618, 1.088, 2.309], [3.079, 0.0, 2.309], [1.539, 5.442, 2.309], [3.079, 4.354, 2.309], [1.539, 1.088, 2.309], [1.539, 2.177, 3.848], [0.0, 7.619, 3.848], [1.539, 6.531, 3.848], [0.0, 3.265, 3.848], [4.618, 2.177, 3.848], [3.079, 7.619, 3.848], [4.618, 6.531, 3.848], [3.079, 3.265, 3.848], [3.08, 4.361, 5.386], [1.549, 1.083, 5.415], [3.087, -0.002, 5.386], [1.531, 5.435, 5.394], [-0.0, 4.343, 5.384], [4.614, 1.092, 5.38], [-0.008, 0.008, 5.395], [4.62, 5.43, 5.379], [1.593, 2.205, 6.935], [1.508, 6.545, 6.92], [3.072, 7.593, 6.898], [0.024, 3.216, 6.912], [6.11, 7.633, 6.913], [4.632, 2.149, 6.936], [4.608, 6.49, 6.935], [3.117, 3.294, 6.944], [6.112, 4.26, 8.468], [4.54, 1.062, 8.477], [4.651, 5.418, 8.478], [3.004, 8.53, 8.507], [3.095, 4.369, 8.555], [5.845, 8.43, 8.634], [2.792, 1.995, 8.969], [1.487, 5.857, 9.005], [5.338, 2.228, 9.85], [5.415, 6.579, 9.902], [1.401, 8.065, 10.032], [1.424, 3.736, 10.07], [1.355, 1.546, 10.951], [3.396, 7.21, 10.94], [5.441, 4.369, 11.1], [5.423, -0.027, 11.222], [3.386, 2.891, 11.272], [1.23, 5.852, 11.408], [3.137, 0.543, 12.383], [3.139, 4.935, 12.403], [5.228, 2.005, 12.429], [5.141, 6.403, 12.444], [1.098, 7.906, 12.501], [1.128, 3.48, 12.516], [0.94, 1.223, 13.656], [2.956, 6.973, 13.624], [5.019, 4.078, 13.613], [4.961, 8.422, 13.839], [0.858, 5.521, 13.874], [2.964, 2.589, 13.841], [5.019, 1.897, 14.991], [0.883, 7.717, 14.987], [2.948, 4.794, 14.974], [2.953, 0.441, 14.976], [4.989, 6.258, 14.974], [0.907, 3.355, 14.996], [0.936, 1.192, 16.125], [2.968, 6.997, 16.104], [5.029, 4.101, 16.098], [4.981, 8.411, 16.343], [0.871, 5.521, 16.343], [2.937, 2.608, 16.339], [4.82, 1.764, 17.504], [0.712, 7.572, 17.519], [2.756, 4.672, 17.502], [2.767, 0.31, 17.521], [4.806, 6.12, 17.507], [0.705, 3.219, 17.502], [0.541, 0.916, 18.683], [2.594, 6.725, 18.692], [4.64, 3.826, 18.661], [4.599, 8.134, 18.909], [0.491, 5.247, 18.904], [2.541, 2.339, 18.898], [4.614, 1.626, 20.01], [0.532, 7.435, 20.058], [2.571, 4.54, 20.035], [2.567, 0.18, 20.062], [4.631, 5.977, 20.044], [0.512, 3.085, 20.008], [0.523, 0.939, 21.171], [2.623, 6.725, 21.214], [4.651, 3.817, 21.139], [4.609, 8.118, 21.376], [0.533, 5.236, 21.375], [2.512, 2.376, 21.369]]}, "structure_relaxed_in_r2scan": {"lattice_angstrom": [[6.157, 0.0, 0.0], [0.0, 8.707, 0.0], [1.105, -0.357, 38.306]], "species": ["Ga", "Ni", "Ga", "Ga", "Ni", "Ni", "Ni", "Ni", "Ga", "Ni", "Ga", "Ga", "Ni", "Ni", "Ni", "Ni", "Ni", "Ni", "Si", "Ni", "Si", "Si", "Si", "C", "Si", "Si", "C", "C", "Si", "C", "Si", "C", "Si", "Si", "C", "C", "Si", "Si", "C", "Si", "C", "C", "Si", "C", "C", "Si", "C", "Si", "Si", "Si", "C", "Si", "C", "Si", "C", "Si", "C", "Si", "C", "Si", "C", "Si", "C", "Si", "C", "Si", "C", "Si", "C", "Si", "C", "Si", "C", "Si", "C", "Si", "C", "Si", "C", "Si", "C", "Si", "C", "Si", "C", "Si", "C", "Si", "C", "Si", "C", "Si", "C", "Si", "C", "Si", "C", "Si", "C", "Si", "C", "Si", "C", "Si", "C", "Si", "C", "Si", "C", "Si", "C", "Si", "C", "Si", "Si", "C", "C", "C", "Si", "Si", "C", "Si", "C", "C", "Si", "Si", "Si", "Ni", "Ni", "Ni", "Ni", "Ni", "Ni", "Ga", "Ga", "Ga", "Ni", "Ni", "Ni", "Ni", "Ga", "Ga", "Ni", "Ga", "Ni", "Ni", "Ni", "Ni", "Ga", "Ga", "Ga", "Ni", "Ni", "Ni", "Ni", "Ni", "Ni", "Ga", "Ga", "Ga", "Ni", "Ni", "Ni", "Ga", "Ga", "Ga", "Ni", "Ni", "Ni", "Ni", "Ni", "Ni", "Ga", "Ga", "Ga", "Ni", "Ni", "Ni", "Ni", "Ni", "Ni", "Ga", "Ga", "Ga", "Ni", "Ni", "Ni"], "cartesian_positions_angstrom": [[3.284, 1.828, -15.775], [5.446, 3.403, -15.729], [5.415, 7.658, -15.693], [1.344, 4.803, -15.662], [3.44, 6.132, -15.676], [1.229, 0.44, -15.622], [3.282, 3.805, -14.544], [5.123, 1.128, -14.508], [3.046, 8.168, -14.434], [1.111, 6.834, -14.383], [0.963, 2.46, -14.298], [5.3, 5.192, -14.001], [5.09, 7.616, -13.347], [2.964, 1.57, -13.238], [1.308, 4.612, -13.222], [3.233, 5.874, -13.154], [0.698, 0.336, -12.947], [5.8, 3.282, -12.183], [3.392, 3.62, -12.22], [2.933, 8.063, -12.077], [4.728, 1.365, -11.883], [1.436, 6.381, -11.669], [1.45, 1.991, -11.599], [0.018, 7.598, -11.543], [4.491, 6.648, -11.414], [6.123, 4.345, -10.111], [1.515, 5.436, -10.017], [4.649, 1.009, -10.011], [3.062, 4.386, -10.003], [4.6, 5.483, -9.972], [0.031, 8.657, -9.979], [1.536, 1.093, -9.94], [3.081, -0.013, -9.97], [4.63, 2.174, -8.526], [6.147, 3.279, -8.518], [3.086, 3.259, -8.491], [1.532, 6.51, -8.463], [1.532, 2.198, -8.454], [3.064, 7.601, -8.441], [4.62, 6.541, -8.425], [0.013, 7.603, -8.435], [4.617, 1.094, -6.955], [6.153, 4.351, -6.946], [1.541, 5.425, -6.929], [1.537, 1.102, -6.919], [3.084, 4.346, -6.933], [4.617, 5.437, -6.914], [3.072, 0.007, -6.925], [0.003, 0.007, -6.922], [4.618, 6.532, -5.382], [3.08, 3.263, -5.39], [4.618, 2.174, -5.4], [3.078, 7.621, -5.387], [1.539, 6.526, -5.391], [6.155, 3.265, -5.398], [1.538, 2.18, -5.383], [6.158, 7.62, -5.386], [0.0, 0.0, -3.848], [4.618, 5.442, -3.848], [0.0, 4.354, -3.848], [4.618, 1.088, -3.848], [3.079, 0.0, -3.848], [1.539, 5.442, -3.848], [3.079, 4.354, -3.848], [1.539, 1.088, -3.848], [1.539, 2.177, -2.309], [0.0, 7.619, -2.309], [1.539, 6.531, -2.309], [0.0, 3.265, -2.309], [4.618, 2.177, -2.309], [3.079, 7.619, -2.309], [4.618, 6.531, -2.309], [3.079, 3.265, -2.309], [3.079, 4.354, -0.77], [1.539, 1.088, -0.77], [3.079, 0.0, -0.77], [1.539, 5.442, -0.77], [6.157, 4.354, -0.77], [4.618, 1.088, -0.77], [6.157, 0.0, -0.77], [4.618, 5.442, -0.77], [4.618, 6.531, 0.77], [3.079, 3.265, 0.77], [4.618, 2.177, 0.77], [3.079, 7.619, 0.77], [1.539, 6.531, 0.77], [0.0, 3.265, 0.77], [1.539, 2.177, 0.77], [0.0, 7.619, 0.77], [0.0, 0.0, 2.309], [4.618, 5.442, 2.309], [0.0, 4.354, 2.309], [4.618, 1.088, 2.309], [3.079, 0.0, 2.309], [1.539, 5.442, 2.309], [3.079, 4.354, 2.309], [1.539, 1.088, 2.309], [1.539, 2.177, 3.848], [0.0, 7.619, 3.848], [1.539, 6.531, 3.848], [0.0, 3.265, 3.848], [4.618, 2.177, 3.848], [3.079, 7.619, 3.848], [4.618, 6.531, 3.848], [3.079, 3.265, 3.848], [3.081, 4.37, 5.377], [1.547, 1.082, 5.418], [3.082, -0.002, 5.38], [1.529, 5.439, 5.397], [0.002, 4.343, 5.381], [4.612, 1.089, 5.373], [-0.009, 0.006, 5.395], [4.622, 5.435, 5.373], [1.603, 2.201, 6.958], [1.502, 6.542, 6.936], [3.066, 7.59, 6.891], [0.021, 3.22, 6.906], [6.1, 7.632, 6.922], [4.63, 2.154, 6.916], [4.599, 6.485, 6.933], [3.126, 3.302, 6.917], [6.066, 4.215, 8.488], [4.538, 1.085, 8.464], [4.629, 5.419, 8.468], [3.026, 8.506, 8.502], [3.104, 4.302, 8.556], [5.794, 8.406, 8.648], [2.714, 1.912, 9.057], [1.487, 5.81, 9.022], [5.326, 2.235, 9.878], [5.414, 6.545, 9.928], [1.402, 8.036, 10.015], [1.412, 3.715, 10.088], [1.32, 1.514, 10.989], [3.398, 7.21, 10.923], [5.436, 4.384, 11.109], [5.424, -0.035, 11.239], [3.364, 2.879, 11.281], [1.234, 5.845, 11.445], [3.139, 0.53, 12.403], [3.136, 4.93, 12.409], [5.22, 2.001, 12.432], [5.122, 6.396, 12.478], [1.099, 7.899, 12.501], [1.123, 3.466, 12.532], [0.932, 1.205, 13.67], [2.94, 6.969, 13.65], [5.011, 4.071, 13.631], [4.951, 8.41, 13.849], [0.849, 5.511, 13.888], [2.956, 2.578, 13.849], [5.023, 1.894, 15.004], [0.884, 7.714, 15.011], [2.955, 4.791, 14.994], [2.953, 0.445, 14.997], [4.995, 6.264, 15.002], [0.904, 3.35, 15.007], [0.942, 1.194, 16.139], [2.972, 6.996, 16.118], [5.036, 4.106, 16.114], [4.977, 8.414, 16.354], [0.877, 5.515, 16.36], [2.943, 2.607, 16.347], [4.823, 1.763, 17.528], [0.711, 7.571, 17.541], [2.768, 4.672, 17.532], [2.771, 0.309, 17.546], [4.811, 6.12, 17.531], [0.711, 3.218, 17.524], [0.549, 0.92, 18.717], [2.598, 6.731, 18.731], [4.653, 3.82, 18.702], [4.601, 8.132, 18.942], [0.5, 5.243, 18.933], [2.55, 2.341, 18.93], [4.632, 1.627, 20.045], [0.542, 7.449, 20.085], [2.593, 4.548, 20.068], [2.575, 0.192, 20.097], [4.644, 5.976, 20.063], [0.528, 3.084, 20.04], [0.545, 0.954, 21.225], [2.638, 6.736, 21.25], [4.68, 3.82, 21.189], [4.612, 8.118, 21.4], [0.553, 5.256, 21.386], [2.542, 2.384, 21.393]]}}], "notes_on_the_results": {"notes": ["the search could add or remove atoms at the chemical potentials given, as if from a reservoir, and the interface energy includes what that gained; had the two crystals been their only source, with pure elements left over, the same cells would give 2.70 J/m², or less if those elements reacted in turn"]}, "run_times": ["structure search with the learned potential PET-MAD, 2 runs (124 to 187 atoms): 541 to 1,476 s each on 16 vCPUs (AMD EPYC, Intel Xeon).", "r²SCAN relaxation in our DFT code (187 atoms): 178 s on 16 vCPUs (AMD EPYC).", "r²SCAN single point in our DFT code (187 atoms): 1,495 s on 16 vCPUs (AMD EPYC)."]}